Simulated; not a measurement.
{"formula": "NaPbAuS2", "space_group": "P2/c", "property": "Mössbauer parameters", "of": {"nucleus": "197Au"}, "method": {"name": "r²SCAN+rVV10", "program": "dft", "known_error": "Those of linear gold(I) were 11 to 38% too small, and those of square-planar gold(III) up to 1.9 mm/s off, most of all where the measured one is near zero."}, "notes": ["Spin–orbit coupling is left out, which can move the gradients at and beside Pb and Au. In our tests it moved some heavy elements' by next to nothing, and Bi's in Bi₂Se₃ by over half.", "The line was fitted to shifts from −1.47 to +2.45 mm/s, so one outside that range may be further off.", "The remaining notes are on the crystal's structure and ground state.", "Without spin–orbit coupling, the gap in r²SCAN+rVV10 of a compound of Pb, Bi or Po can be far wider than the real one, as it is in PbTe and Bi₂Te₃.", "With spin–orbit coupling a gap in r²SCAN+rVV10 is usually too narrow, so it needn't be nearer the real one than the gap without."], "structure": {"cell": {"a": 6.952, "b": 4.768, "c": 7.522, "beta": 101.72}, "sites": [["Na", "2e", 0, 0.4901, 0.25], ["Pb", "2f", 0.5, 0.8426, 0.25], ["Au", "2a", 0, 0, 0], ["S", "4g", 0.2785, 0.2741, 0.0484]], "relaxed_in": "r²SCAN+rVV10", "starting_structure": "a calculated one from the Alexandria database"}, "values": {"sites": {"Au": {"isomer_shift_mm_per_s": null, "quadrupole_splitting_mm_per_s": -6.31, "Vzz_1e21_V_per_m2": -59.3, "asymmetry": 0.12, "Vzz_axis": "towards a neighbouring S"}}}, "ground_state": {"method": "r²SCAN+rVV10", "program": "dft", "energy_above_hull_meV_per_atom": 38, "magnetic_order": "none"}, "notes_on_the_results": {"notes": ["The parameters are for atoms at rest. Velocities are for the γ ray of 77.3 keV. The splitting has the sign of eQVzz, for the ground level's tabulated quadrupole moment Q of +547 mb (Stone, IAEA, INDC(NDS)-0833, 2021).", "At Au the isomer shift comes out as +3.72 mm/s.", "By Löwdin's projections in the DFT code, Au's d orbitals hold 9.68 electrons, and dxy + dx²−y² − (dxz + dyz)/2 − dz² is +0.26, with z along the axis of Vzz. These counts move charge from anions to cations, so they compare only between sites with like neighbours, and to about 0.03 electron. A positive imbalance makes Vzz more positive, but uneven p orbitals, which aren't counted, often outweigh it.", "The isomer shift is against a source in Pt, from the density at the nucleus by a straight line that is fitted to the measured shifts of 12 sites. It misses those by nearly a fifth of their range, so the shift isn't given as a value."]}, "run_times": {"this_property": ["r²SCAN+rVV10 single point with electric field gradients (10 atoms, 150 k-points): 16 s on 4 vCPUs (Intel Xeon).", "r²SCAN+rVV10 single point (10 atoms, 150 k-points): 41 s on 4 vCPUs (Intel Xeon).", "Together these used 3.8 vCPU-minutes."]}}